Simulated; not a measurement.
{"material": "VGe₂ on 6H-SiC(0001)", "family": "contacts to silicon carbide", "design": {"semiconductor": "6H-SiC", "face": "(0001)", "contact": "VGe2"}, "name": "VGe₂ on 6H-SiC(0001)", "semiconductor": "6H-SiC", "semiconductor_face": "(0001)", "contact": "VGe2", "contact_structure": "CrSi₂ type", "contact_space_group": "P6_222", "spin": "none, so any magnetic order is left out", "terminating_element": null, "segregated_element": null, "method": "Periodic cells of alternating semiconductor and contact, each with two interfaces and its own orientation of the contact, which takes the strain. The learned potential PET-MAD chose each cell's endings and arrangement. Our DFT code then relaxed all but the semiconductor's middle in r²SCAN (PAW, 480 eV). A barrier joins r²SCAN's Fermi level to the bulk's HSE06 band edges through the electrostatic potential in that middle, with spin–orbit coupling in the valence edge. It is the named face's, and the interface energy is the mean of that face's and the opposite one's. The interface energy is against the bulk semiconductor and the strained contact, whose strain energy is the learned potential's, at the chemical potentials given, which are in the middle of any range that is left free, and against the pure element for any added atoms. That with no reservoir has each cell at the potentials that favour it least, of those that the two crystals allow. A relaxation has settled once its forces are under 0.12 eV/Å and the next step promises under 0.03 eV, or once they are under 0.35 eV/Å and two steps have gained under 0.03 eV.", "check_against_measurements": {"summary": "This method failed its comparison with measurements on such contacts. Against 8 published barriers of cleanly laid or reacted contacts on bare 6H-SiC, it was 0.39 eV off (root mean square), and 0.18 eV too high on average. Seven more, on oxygen-covered 3C-SiC, were 0.71 eV too low. Over all 15, the difference between two contacts was 0.51 eV off, which is worse than the 0.41 eV of predicting none, and had the right sign in only 12 of 23 pairs that differ by 0.2 eV or more. Most compounds, and interface energies, are unchecked. The calculated gaps are 0.11 to 0.14 eV under the measured ones in Hara's thesis (Kyoto University). So these values are this method's, and aren't known to be a real contact's.", "properties": {}}, "notes": ["on this polar face the barrier is rough, as the potential's slope in the semiconductor's middle is followed in a straight line to the face", "every interface is clean and at 0 K; the search lets the outer 3 to 4 Å of each crystal mix, which for a reactive metal can take up most or all of the contact, as that may be only 11 Å thick", "the search is short and can miss the lowest arrangement, and the barriers have no image lowering or band bending", "the k-mesh is shifted to leave out the zone's centre, so states at a band's very edge aren't sampled; a negative barrier means that the Fermi level lies in the band, and its size is rough", "VASP supplied the band edges' small steps from the k-mesh to the true extrema, and the spin–orbit shift", "the search could add or remove outer atoms, so the element that meets the contact needn't be the one that usually ends this face"], "electron_barrier_eV": 1.2, "hole_barrier_eV": 1.71, "hse06_band_gap_eV": 2.91, "interface_energy_J_per_m2": 2.06, "interface_energy_with_no_reservoir_J_per_m2": 2.15, "values_are": "means over the cells", "cells_without_a_result": 0, "barrier_standard_error_eV": 0.19, "barrier_standard_error_is": "from the 0.27 eV by which such a contact's cells usually scatter", "chemical_potentials_against_the_elements_eV": {"Si": -0.36, "C": -0.36, "V": -0.19, "Ge": -0.1}, "cells": [{"contact_face": "(0001)", "contact_strains_percent": [-1.6, -1.6], "area_angstrom2": 57.4, "formula": "C63Ge51Si63V30", "electron_barrier_eV": 1.15, "hole_barrier_eV": 1.76, "interface_energy_J_per_m2": 1.97, "rough_electron_barrier_at_the_opposite_face_eV": 1.19, "k_mesh": [4, 4, 1], "largest_force_eV_per_angstrom": 0.185, "relaxation_settled": true, "thickest_mixed_layer_angstrom": 0.0, "contact_atoms": 81, "contact_atoms_over_3.6_angstrom_from_the_semiconductors": 63, "structure_from_the_learned_potential": {"lattice_angstrom": [[-1.538, 7.993, 0.0], [-6.153, -5.329, 0.0], [0.428, -1.322, 42.826]], "species": ["V", "V", "Ge", "Ge", "Ge", "Ge", "V", "Ge", "Ge", "Ge", "V", "V", "Ge", "V", "Ge", "Ge", "V", "V", "C", "C", "C", "C", "C", "C", "C", "Si", "Si", "Si", "Si", "Si", "Si", "Si", "C", "C", "C", "C", "C", "C", "C", "Si", "Si", "Si", "Si", "Si", "Si", "Si", "C", "C", "C", "C", "C", "C", "C", "Si", "Si", "Si", "Si", "Si", "Si", "Si", "C", "C", "C", "C", "C", "C", "C", "Si", "Si", "Si", "Si", "Si", "Si", "Si", "C", "C", "C", "C", "C", "C", "C", "Si", "Si", "Si", "Si", "Si", "Si", "Si", "C", "C", "C", "C", "C", "C", "C", "Si", "Si", "Si", "Si", "Si", "Si", "Si", "C", "C", "C", "C", "C", "C", "C", "Si", "Si", "Si", "Si", "Si", "Si", "Si", "C", "C", "C", "C", "C", "C", "C", "Si", "Si", "Si", "Si", "Si", "Si", "Si", "C", "C", "C", "C", "C", "C", "C", "Si", "Si", "Si", "Si", "Si", "Si", "Si", "V", "Ge", "Ge", "Ge", "Ge", "Ge", "V", "V", "V", "Ge", "V", "V", "Ge", "Ge", "Ge", "Ge", "V", "Ge", "Ge", "Ge", "Ge", "Ge", "Ge", "Ge", "V", "V", "V", "Ge", "Ge", "Ge", "Ge", "Ge", "Ge", "V", "V", "V", "Ge", "Ge", "Ge", "Ge", "Ge", "Ge", "V", "V", "V", "Ge", "Ge", "Ge", "Ge", "Ge", "Ge", "V", "V", "V", "Ge", "Ge", "Ge", "Ge", "Ge", "Ge", "V", "V", "V"], "cartesian_positions_angstrom": [[-5.284, 2.543, -14.762], [-6.778, -1.895, -14.698], [-6.237, -4.548, -14.715], [-4.761, -0.113, -14.688], [-4.172, -2.742, -14.695], [-3.148, 4.377, -14.666], [-2.181, -0.973, -14.588], [-2.554, 1.74, -14.468], [-7.224, 0.866, -14.414], [-4.174, 3.302, -12.62], [-5.082, -3.765, -12.614], [-3.878, 0.787, -12.566], [-5.881, -1.037, -12.416], [-2.222, 5.189, -12.384], [-1.078, 0.227, -12.396], [-3.26, -1.874, -12.328], [-6.195, 1.722, -12.065], [-1.702, 2.731, -12.024], [-6.181, 3.496, -10.458], [-4.66, 0.92, -10.445], [-1.514, 6.204, -10.425], [-1.572, 0.884, -10.394], [-6.183, -1.81, -10.387], [-2.998, 3.6, -10.381], [-3.089, -1.784, -10.314], [-4.619, 4.407, -9.806], [-3.121, 1.788, -9.803], [-6.143, -3.594, -9.789], [-4.638, -0.872, -9.783], [-1.534, -0.906, -9.774], [-1.506, 4.469, -9.713], [-6.17, 1.769, -9.679], [-4.615, 4.427, -7.894], [-3.078, 1.779, -7.892], [-4.626, -0.885, -7.883], [-6.154, -3.558, -7.884], [-1.536, -0.888, -7.878], [-1.53, 4.449, -7.835], [-6.157, 1.774, -7.828], [-4.612, -2.668, -7.255], [-3.08, -0.001, -7.253], [-1.538, 2.661, -7.244], [-3.085, 5.328, -7.24], [-4.607, 2.668, -7.233], [-0.011, 0.003, -7.226], [-6.148, -0.007, -7.209], [-4.615, -2.665, -5.355], [-6.153, -0.001, -5.329], [-3.078, 0.0, -5.354], [-4.613, 2.665, -5.343], [-0.003, 0.001, -5.34], [-1.54, 2.661, -5.349], [-3.082, 5.329, -5.347], [-6.153, -3.551, -4.72], [-1.542, 4.438, -4.719], [-4.613, -0.89, -4.719], [-6.152, 1.778, -4.715], [-1.541, -0.888, -4.72], [-3.076, 1.774, -4.72], [-4.617, 4.441, -4.719], [-6.153, -3.553, -2.831], [-1.538, 4.441, -2.831], [-4.615, -0.888, -2.831], [-6.153, 1.776, -2.831], [-1.538, -0.888, -2.831], [-3.077, 1.776, -2.831], [-4.615, 4.441, -2.831], [-1.538, 0.888, -2.204], [-3.077, 3.553, -2.204], [-6.153, -1.776, -2.204], [-1.538, 6.217, -2.204], [-3.077, -1.776, -2.204], [-4.615, 0.888, -2.204], [-6.153, 3.553, -2.204], [-1.538, 0.888, -0.317], [-3.077, 3.553, -0.317], [-6.153, -1.776, -0.317], [-1.538, 6.217, -0.317], [-3.077, -1.776, -0.317], [-4.615, 0.888, -0.317], [-6.153, 3.553, -0.317], [-4.615, -2.664, 0.314], [-6.153, 0.0, 0.314], [-3.077, 0.0, 0.314], [-4.615, 2.664, 0.314], [0.0, 0.0, 0.314], [-1.538, 2.664, 0.314], [-3.077, 5.329, 0.314], [-4.615, -2.664, 2.206], [-6.153, 0.0, 2.206], [-3.077, 0.0, 2.206], [-4.615, 2.664, 2.206], [0.0, 0.0, 2.206], [-1.538, 2.664, 2.206], [-3.077, 5.329, 2.206], [-1.538, 0.888, 2.831], [-3.077, 3.553, 2.831], [-6.153, -1.776, 2.831], [-1.538, 6.217, 2.831], [-3.077, -1.776, 2.831], [-4.615, 0.888, 2.831], [-6.153, 3.553, 2.831], [-1.536, 0.89, 4.724], [-3.078, 3.55, 4.723], [-6.153, -1.776, 4.724], [-1.54, 6.213, 4.724], [-3.076, -1.775, 4.718], [-4.612, 0.889, 4.724], [-6.156, 3.556, 4.723], [-6.155, -3.549, 5.355], [-1.541, 4.434, 5.35], [-4.612, -0.889, 5.346], [-6.155, 1.776, 5.339], [-1.54, -0.887, 5.346], [-3.071, 1.775, 5.353], [-4.616, 4.444, 5.342], [-4.614, 4.448, 7.227], [-4.612, -0.892, 7.234], [-1.544, -0.883, 7.234], [-6.155, 1.778, 7.225], [-1.542, 4.431, 7.249], [-6.157, -3.548, 7.261], [-3.069, 1.776, 7.255], [-6.148, -0.003, 7.842], [-4.616, 2.675, 7.837], [-1.544, 7.988, 7.858], [-3.081, 5.339, 7.864], [-4.605, -2.663, 7.88], [-1.539, 2.662, 7.896], [-3.084, -0.007, 7.885], [-6.155, -0.006, 9.726], [-3.078, 5.354, 9.75], [-4.618, 2.677, 9.723], [-1.54, 7.984, 9.757], [-4.592, -2.675, 9.78], [-3.104, -0.011, 9.786], [-1.537, 2.656, 9.857], [-6.14, 1.768, 10.302], [-1.539, 4.479, 10.352], [-6.115, -3.582, 10.388], [-3.129, 1.771, 10.377], [-4.578, 4.44, 10.441], [-1.552, -0.873, 10.465], [-4.65, -0.902, 10.475], [-1.619, 2.694, 12.238], [-3.033, -1.881, 12.737], [-6.095, 1.741, 12.706], [-5.395, -3.56, 12.795], [-1.906, 5.18, 12.79], [-3.437, 0.902, 12.805], [-4.063, 3.552, 12.91], [-5.454, -0.895, 12.955], [-1.039, -0.214, 12.965], [-2.623, 2.99, 14.834], [-4.835, 1.273, 14.999], [-3.273, 5.68, 15.038], [-5.359, 3.928, 15.014], [-7.354, 2.126, 15.016], [-6.847, -0.538, 15.031], [-4.254, -1.433, 15.037], [-6.359, -3.197, 15.098], [-2.263, 0.362, 15.056], [-1.224, 1.238, 17.227], [-4.288, 4.774, 17.195], [-5.819, 0.369, 17.209], [-2.237, 6.573, 17.208], [-3.753, 2.161, 17.152], [-5.31, -2.293, 17.223], [-3.269, -0.534, 17.244], [-6.346, 3.022, 17.235], [-1.73, 3.906, 17.22], [-3.007, -1.874, 19.4], [-6.088, 1.687, 19.407], [-1.475, 2.577, 19.409], [-5.058, -3.631, 19.41], [-1.978, 5.248, 19.401], [-3.526, 0.828, 19.389], [-0.959, -0.087, 19.414], [-4.034, 3.468, 19.414], [-5.574, -0.969, 19.414], [-7.372, 2.124, 21.605], [-2.756, 3.014, 21.608], [-4.287, -1.423, 21.593], [-2.247, 0.36, 21.591], [-5.316, 3.912, 21.601], [-6.861, -0.528, 21.597], [-6.343, -3.193, 21.6], [-3.266, 5.688, 21.599], [-4.805, 1.247, 21.601], [-1.217, 1.245, 23.782], [-4.292, 4.805, 23.791], [-5.831, 0.349, 23.782], [-2.234, 6.559, 23.813], [-3.771, 2.114, 23.806], [-5.308, -2.304, 23.79], [-3.266, -0.529, 23.787], [-6.344, 3.027, 23.784], [-1.729, 3.917, 23.792], [-2.985, -1.852, 26.0], [-6.079, 1.688, 25.94], [-1.466, 2.588, 25.98], [-5.048, -3.64, 25.969], [-1.957, 5.244, 26.055], [-3.47, 0.789, 26.019], [-0.968, -0.069, 25.977], [-4.03, 3.48, 25.952], [-5.59, -0.965, 25.983]]}, "structure_relaxed_in_r2scan": {"lattice_angstrom": [[-1.538, 7.993, 0.0], [-6.153, -5.329, 0.0], [0.397, -1.356, 42.896]], "species": ["V", "V", "Ge", "Ge", "Ge", "Ge", "V", "Ge", "Ge", "Ge", "V", "V", "Ge", "V", "Ge", "Ge", "V", "V", "C", "C", "C", "C", "C", "C", "C", "Si", "Si", "Si", "Si", "Si", "Si", "Si", "C", "C", "C", "C", "C", "C", "C", "Si", "Si", "Si", "Si", "Si", "Si", "Si", "C", "C", "C", "C", "C", "C", "C", "Si", "Si", "Si", "Si", "Si", "Si", "Si", "C", "C", "C", "C", "C", "C", "C", "Si", "Si", "Si", "Si", "Si", "Si", "Si", "C", "C", "C", "C", "C", "C", "C", "Si", "Si", "Si", "Si", "Si", "Si", "Si", "C", "C", "C", "C", "C", "C", "C", "Si", "Si", "Si", "Si", "Si", "Si", "Si", "C", "C", "C", "C", "C", "C", "C", "Si", "Si", "Si", "Si", "Si", "Si", "Si", "C", "C", "C", "C", "C", "C", "C", "Si", "Si", "Si", "Si", "Si", "Si", "Si", "C", "C", "C", "C", "C", "C", "C", "Si", "Si", "Si", "Si", "Si", "Si", "Si", "V", "Ge", "Ge", "Ge", "Ge", "Ge", "V", "V", "V", "Ge", "V", "V", "Ge", "Ge", "Ge", "Ge", "V", "Ge", "Ge", "Ge", "Ge", "Ge", "Ge", "Ge", "V", "V", "V", "Ge", "Ge", "Ge", "Ge", "Ge", "Ge", "V", "V", "V", "Ge", "Ge", "Ge", "Ge", "Ge", "Ge", "V", "V", "V", "Ge", "Ge", "Ge", "Ge", "Ge", "Ge", "V", "V", "V", "Ge", "Ge", "Ge", "Ge", "Ge", "Ge", "V", "V", "V"], "cartesian_positions_angstrom": [[-5.211, 2.638, -14.702], [-6.743, -1.833, -14.638], [-6.218, -4.45, -14.69], [-4.709, -0.029, -14.642], [-4.129, -2.68, -14.664], [-3.125, 4.427, -14.644], [-2.123, -0.904, -14.53], [-2.56, 1.831, -14.454], [-7.17, 0.939, -14.443], [-4.091, 3.385, -12.496], [-5.069, -3.715, -12.584], [-3.832, 0.868, -12.5], [-5.833, -0.987, -12.398], [-2.09, 5.27, -12.413], [-1.017, 0.222, -12.409], [-3.231, -1.843, -12.303], [-6.127, 1.746, -12.077], [-1.645, 2.758, -12.047], [-6.17, 3.508, -10.455], [-4.657, 0.914, -10.423], [-1.526, 6.208, -10.44], [-1.588, 0.872, -10.41], [-6.166, -1.811, -10.385], [-3.038, 3.581, -10.362], [-3.088, -1.779, -10.296], [-4.628, 4.417, -9.782], [-3.126, 1.779, -9.788], [-6.146, -3.599, -9.806], [-4.636, -0.872, -9.764], [-1.537, -0.904, -9.769], [-1.52, 4.464, -9.745], [-6.174, 1.772, -9.685], [-4.62, 4.425, -7.879], [-3.082, 1.773, -7.881], [-4.63, -0.888, -7.87], [-6.16, -3.563, -7.893], [-1.535, -0.889, -7.873], [-1.534, 4.443, -7.855], [-6.16, 1.772, -7.833], [-4.621, -2.672, -7.253], [-3.081, -0.004, -7.248], [-1.54, 2.659, -7.25], [-3.082, 5.324, -7.244], [-4.61, 2.663, -7.23], [-0.012, 0.003, -7.228], [-6.156, -0.01, -7.216], [-4.618, -2.668, -5.352], [-6.155, -0.001, -5.332], [-3.079, -0.003, -5.35], [-4.615, 2.661, -5.34], [-0.002, 0.0, -5.339], [-1.539, 2.66, -5.35], [-3.08, 5.328, -5.347], [-6.155, -3.552, -4.719], [-1.542, 4.437, -4.719], [-4.616, -0.892, -4.719], [-6.155, 1.776, -4.715], [-1.542, -0.89, -4.719], [-3.076, 1.773, -4.72], [-4.618, 4.44, -4.72], [-6.153, -3.553, -2.831], [-1.538, 4.441, -2.831], [-4.615, -0.888, -2.831], [-6.153, 1.776, -2.831], [-1.538, -0.888, -2.831], [-3.077, 1.776, -2.831], [-4.615, 4.441, -2.831], [-1.538, 0.888, -2.204], [-3.077, 3.553, -2.204], [-6.153, -1.776, -2.204], [-1.538, 6.217, -2.204], [-3.077, -1.776, -2.204], [-4.615, 0.888, -2.204], [-6.153, 3.553, -2.204], [-1.538, 0.888, -0.317], [-3.077, 3.553, -0.317], [-6.153, -1.776, -0.317], [-1.538, 6.217, -0.317], [-3.077, -1.776, -0.317], [-4.615, 0.888, -0.317], [-6.153, 3.553, -0.317], [-4.615, -2.664, 0.314], [-6.153, 0.0, 0.314], [-3.077, 0.0, 0.314], [-4.615, 2.664, 0.314], [0.0, 0.0, 0.314], [-1.538, 2.664, 0.314], [-3.077, 5.329, 0.314], [-4.615, -2.664, 2.206], [-6.153, 0.0, 2.206], [-3.077, 0.0, 2.206], [-4.615, 2.664, 2.206], [0.0, 0.0, 2.206], [-1.538, 2.664, 2.206], [-3.077, 5.329, 2.206], [-1.538, 0.888, 2.831], [-3.077, 3.553, 2.831], [-6.153, -1.776, 2.831], [-1.538, 6.217, 2.831], [-3.077, -1.776, 2.831], [-4.615, 0.888, 2.831], [-6.153, 3.553, 2.831], [-1.537, 0.882, 4.719], [-3.081, 3.542, 4.717], [-6.156, -1.786, 4.72], [-1.543, 6.204, 4.718], [-3.078, -1.783, 4.715], [-4.615, 0.879, 4.721], [-6.16, 3.546, 4.719], [-6.157, -3.559, 5.356], [-1.544, 4.424, 5.344], [-4.616, -0.901, 5.347], [-6.159, 1.766, 5.336], [-1.541, -0.895, 5.343], [-3.074, 1.766, 5.347], [-4.62, 4.434, 5.34], [-4.62, 4.429, 7.218], [-4.617, -0.912, 7.233], [-1.544, -0.898, 7.227], [-6.161, 1.759, 7.213], [-1.548, 4.416, 7.237], [-6.158, -3.564, 7.263], [-3.072, 1.757, 7.242], [-6.156, -0.021, 7.841], [-4.621, 2.652, 7.828], [-1.544, 7.969, 7.864], [-3.089, 5.322, 7.855], [-4.603, -2.684, 7.895], [-1.545, 2.646, 7.885], [-3.087, -0.028, 7.88], [-6.166, -0.025, 9.723], [-3.088, 5.325, 9.728], [-4.62, 2.64, 9.698], [-1.536, 7.959, 9.774], [-4.586, -2.702, 9.793], [-3.101, -0.041, 9.77], [-1.54, 2.633, 9.846], [-6.127, 1.743, 10.316], [-1.557, 4.465, 10.331], [-6.112, -3.602, 10.398], [-3.139, 1.736, 10.35], [-4.56, 4.391, 10.47], [-1.561, -0.913, 10.461], [-4.66, -0.92, 10.495], [-1.692, 2.744, 12.202], [-3.032, -1.859, 12.755], [-6.071, 1.891, 12.704], [-5.477, -3.454, 12.832], [-1.849, 5.192, 12.799], [-3.434, 0.965, 12.784], [-3.995, 3.607, 12.971], [-5.351, -0.788, 12.98], [-1.031, -0.192, 13.012], [-2.596, 3.046, 14.878], [-4.822, 1.348, 14.994], [-3.254, 5.755, 15.012], [-5.336, 4.006, 15.039], [-7.332, 2.185, 15.049], [-6.822, -0.483, 15.065], [-4.23, -1.368, 15.087], [-6.342, -3.132, 15.149], [-2.247, 0.447, 15.078], [-1.214, 1.291, 17.277], [-4.273, 4.836, 17.235], [-5.809, 0.426, 17.251], [-2.219, 6.63, 17.242], [-3.739, 2.219, 17.201], [-5.288, -2.239, 17.278], [-3.245, -0.48, 17.294], [-6.334, 3.082, 17.275], [-1.697, 3.962, 17.269], [-2.998, -1.831, 19.46], [-6.079, 1.732, 19.467], [-1.468, 2.622, 19.466], [-5.048, -3.581, 19.47], [-1.973, 5.303, 19.455], [-3.518, 0.879, 19.446], [-0.95, -0.045, 19.463], [-4.033, 3.51, 19.465], [-5.56, -0.921, 19.463], [-7.367, 2.167, 21.677], [-2.749, 3.057, 21.672], [-4.282, -1.383, 21.662], [-2.235, 0.409, 21.659], [-5.303, 3.963, 21.668], [-6.85, -0.479, 21.663], [-6.336, -3.149, 21.669], [-3.254, 5.733, 21.676], [-4.796, 1.29, 21.672], [-1.216, 1.29, 23.864], [-4.291, 4.854, 23.873], [-5.83, 0.392, 23.867], [-2.218, 6.605, 23.895], [-3.759, 2.158, 23.876], [-5.292, -2.268, 23.871], [-3.26, -0.491, 23.864], [-6.327, 3.065, 23.862], [-1.725, 3.96, 23.86], [-2.98, -1.819, 26.099], [-6.073, 1.73, 26.036], [-1.471, 2.629, 26.059], [-5.048, -3.589, 26.063], [-1.946, 5.28, 26.138], [-3.466, 0.835, 26.1], [-0.962, -0.021, 26.08], [-4.026, 3.512, 26.04], [-5.571, -0.923, 26.082]]}}, {"contact_face": "(0001)", "contact_strains_percent": [-1.6, -1.6], "area_angstrom2": 57.4, "formula": "C63Ge39Si63V22", "electron_barrier_eV": 1.25, "hole_barrier_eV": 1.66, "interface_energy_J_per_m2": 2.14, "rough_electron_barrier_at_the_opposite_face_eV": 1.28, "k_mesh": [4, 4, 1], "largest_force_eV_per_angstrom": 0.107, "relaxation_settled": true, "thickest_mixed_layer_angstrom": 0.0, "contact_atoms": 61, "contact_atoms_over_3.6_angstrom_from_the_semiconductors": 45, "structure_from_the_learned_potential": {"lattice_angstrom": [[-1.538, -7.993, 0.0], [6.153, -5.329, 0.0], [-1.23, -2.486, 38.278]], "species": ["V", "Ge", "Ge", "V", "Ge", "Ge", "V", "Ge", "Ge", "V", "V", "V", "Ge", "Ge", "Ge", "Ge", "V", "C", "C", "C", "C", "C", "C", "C", "Si", "Si", "Si", "Si", "Si", "Si", "Si", "C", "C", "C", "C", "C", "C", "C", "Si", "Si", "Si", "Si", "Si", "Si", "Si", "C", "C", "C", "C", "C", "C", "C", "Si", "Si", "Si", "Si", "Si", "Si", "Si", "C", "C", "C", "C", "C", "C", "C", "Si", "Si", "Si", "Si", "Si", "Si", "Si", "C", "C", "C", "C", "C", "C", "C", "Si", "Si", "Si", "Si", "Si", "Si", "Si", "C", "C", "C", "C", "C", "C", "C", "Si", "Si", "Si", "Si", "Si", "Si", "Si", "C", "C", "C", "C", "C", "C", "C", "Si", "Si", "Si", "Si", "Si", "Si", "Si", "C", "C", "C", "C", "C", "C", "C", "Si", "Si", "Si", "Si", "Si", "Si", "Si", "C", "C", "C", "C", "C", "C", "C", "Si", "Si", "Si", "Si", "Si", "Si", "Si", "Ge", "Ge", "Ge", "Ge", "Ge", "V", "V", "V", "Ge", "V", "V", "Ge", "Ge", "Ge", "Ge", "Ge", "V", "Ge", "Ge", "Ge", "Ge", "Ge", "Ge", "V", "V", "V", "Ge", "Ge", "Ge", "Ge", "Ge", "Ge", "V", "V", "V", "Ge", "Ge", "Ge", "Ge", "Ge", "Ge", "V", "V", "V"], "cartesian_positions_angstrom": [[4.893, -4.871, -14.645], [2.831, -3.04, -14.57], [3.866, -10.267, -14.564], [0.284, -3.981, -14.543], [2.403, -5.737, -14.557], [0.777, -1.237, -14.5], [1.841, -8.445, -14.46], [-0.17, -6.493, -14.368], [4.438, -7.421, -14.324], [2.362, -4.363, -12.487], [4.212, -9.11, -12.458], [-0.293, -7.894, -12.399], [0.433, -2.592, -12.35], [2.153, -6.956, -12.344], [3.564, -11.869, -12.351], [1.621, -9.862, -12.245], [-0.031, -5.32, -11.858], [0.055, -1.759, -10.451], [3.056, -7.165, -10.449], [4.572, -4.411, -10.409], [1.516, -4.482, -10.39], [4.663, -9.76, -10.386], [-0.037, -7.074, -10.37], [1.542, -9.763, -10.245], [4.607, -6.222, -9.915], [3.106, -8.908, -9.752], [3.035, -3.564, -9.748], [0.011, -8.847, -9.742], [1.537, -6.246, -9.732], [0.02, -3.53, -9.73], [4.58, -11.538, -9.733], [4.616, -6.223, -7.954], [3.067, -3.565, -7.859], [3.09, -8.881, -7.861], [1.537, -6.228, -7.855], [-0.007, -8.873, -7.858], [0.01, -3.546, -7.854], [4.604, -11.539, -7.853], [3.085, -5.341, -7.251], [6.138, -5.331, -7.25], [4.619, -7.982, -7.248], [-0.002, -5.33, -7.23], [1.542, -7.999, -7.229], [3.068, -10.658, -7.229], [1.542, -2.661, -7.225], [3.073, -10.657, -5.34], [1.537, -7.995, -5.34], [-0.001, -5.329, -5.343], [4.615, -7.988, -5.351], [3.082, -5.334, -5.353], [1.539, -2.664, -5.338], [-0.008, -0.002, -5.352], [3.077, -3.556, -4.718], [-0.004, -8.881, -4.719], [4.612, -11.547, -4.72], [3.077, -8.88, -4.719], [1.54, -6.218, -4.72], [-0.001, -3.55, -4.719], [4.615, -6.218, -4.716], [3.077, -3.553, -2.831], [0.0, -8.882, -2.831], [4.615, -11.546, -2.831], [3.077, -8.882, -2.831], [1.538, -6.217, -2.831], [0.0, -3.553, -2.831], [4.615, -6.217, -2.831], [1.538, -4.441, -2.204], [0.0, -1.776, -2.204], [4.615, -4.441, -2.204], [1.538, -9.77, -2.204], [0.0, -7.105, -2.204], [4.615, -9.77, -2.204], [3.077, -7.105, -2.204], [1.538, -4.441, -0.317], [0.0, -1.776, -0.317], [4.615, -4.441, -0.317], [1.538, -9.77, -0.317], [0.0, -7.105, -0.317], [4.615, -9.77, -0.317], [3.077, -7.105, -0.317], [3.077, -10.658, 0.314], [1.538, -7.993, 0.314], [0.0, -5.329, 0.314], [4.615, -7.993, 0.314], [3.077, -5.329, 0.314], [1.538, -2.664, 0.314], [0.0, 0.0, 0.314], [3.077, -10.658, 2.206], [1.538, -7.993, 2.206], [0.0, -5.329, 2.206], [4.615, -7.993, 2.206], [3.077, -5.329, 2.206], [1.538, -2.664, 2.206], [0.0, 0.0, 2.206], [1.538, -4.441, 2.831], [0.0, -1.776, 2.831], [4.615, -4.441, 2.831], [1.538, -9.77, 2.831], [0.0, -7.105, 2.831], [4.615, -9.77, 2.831], [3.077, -7.105, 2.831], [1.54, -4.44, 4.718], [-0.0, -1.777, 4.721], [4.618, -4.439, 4.722], [1.536, -9.768, 4.72], [-0.001, -7.106, 4.722], [4.615, -9.77, 4.721], [3.077, -7.103, 4.723], [3.077, -3.552, 5.342], [-0.003, -8.882, 5.349], [4.618, -11.545, 5.352], [3.076, -8.882, 5.342], [1.535, -6.214, 5.347], [0.001, -3.556, 5.346], [4.617, -6.215, 5.346], [1.531, -6.212, 7.235], [0.002, -3.556, 7.234], [3.077, -3.554, 7.231], [3.076, -8.884, 7.232], [4.621, -6.212, 7.241], [-0.003, -8.881, 7.245], [4.62, -11.542, 7.254], [4.621, -7.995, 7.847], [1.54, -7.984, 7.854], [3.069, -5.332, 7.858], [3.072, -10.663, 7.855], [1.538, -2.673, 7.865], [-1.536, -7.985, 7.876], [0.004, -5.319, 7.901], [3.057, -5.335, 9.742], [4.615, -7.986, 9.734], [1.539, -7.988, 9.741], [1.541, -2.677, 9.759], [3.065, -10.664, 9.772], [0.002, -5.305, 9.812], [-1.534, -7.978, 9.82], [3.076, -8.871, 10.318], [0.022, -8.898, 10.334], [4.596, -6.216, 10.332], [3.064, -3.581, 10.404], [4.604, -11.515, 10.427], [-0.011, -3.515, 10.49], [1.54, -6.219, 10.497], [0.163, -8.935, 12.711], [1.935, -4.104, 12.706], [4.146, -6.033, 12.705], [3.289, -8.655, 12.72], [-0.718, -5.389, 12.736], [2.865, -11.301, 12.836], [-0.24, -2.713, 12.988], [1.534, -6.698, 13.043], [4.029, -12.31, 14.791], [2.91, -5.163, 14.908], [4.456, -9.552, 14.921], [1.818, -10.387, 14.867], [4.992, -6.884, 14.986], [2.43, -7.824, 15.041], [0.916, -3.381, 15.032], [0.303, -6.03, 15.055], [-0.154, -8.673, 15.126], [3.157, -10.048, 17.109], [0.081, -1.138, 17.21], [1.665, -5.567, 17.183], [4.233, -4.667, 17.098], [-0.43, -3.799, 17.17], [1.143, -8.234, 17.229], [-0.934, -6.456, 17.206], [2.157, -2.907, 17.198], [3.698, -7.344, 17.2], [1.892, -4.233, 19.372], [3.439, -8.702, 19.349], [-1.182, -7.791, 19.382], [-0.659, -5.116, 19.372], [0.889, -9.581, 19.41], [3.965, -6.004, 19.364], [2.919, -11.338, 19.374], [-0.151, -2.465, 19.375], [1.381, -6.893, 19.381], [3.928, -12.216, 21.569], [0.884, -3.339, 21.583], [2.414, -7.788, 21.515], [1.933, -10.443, 21.652], [5.016, -6.895, 21.579], [0.341, -6.011, 21.558], [2.904, -5.124, 21.532], [4.457, -9.564, 21.568], [-0.167, -8.676, 21.57]]}, "structure_relaxed_in_r2scan": {"lattice_angstrom": [[-1.538, -7.993, 0.0], [6.153, -5.329, 0.0], [-1.233, -2.519, 38.374]], "species": ["V", "Ge", "Ge", "V", "Ge", "Ge", "V", "Ge", "Ge", "V", "V", "V", "Ge", "Ge", "Ge", "Ge", "V", "C", "C", "C", "C", "C", "C", "C", "Si", "Si", "Si", "Si", "Si", "Si", "Si", "C", "C", "C", "C", "C", "C", "C", "Si", "Si", "Si", "Si", "Si", "Si", "Si", "C", "C", "C", "C", "C", "C", "C", "Si", "Si", "Si", "Si", "Si", "Si", "Si", "C", "C", "C", "C", "C", "C", "C", "Si", "Si", "Si", "Si", "Si", "Si", "Si", "C", "C", "C", "C", "C", "C", "C", "Si", "Si", "Si", "Si", "Si", "Si", "Si", "C", "C", "C", "C", "C", "C", "C", "Si", "Si", "Si", "Si", "Si", "Si", "Si", "C", "C", "C", "C", "C", "C", "C", "Si", "Si", "Si", "Si", "Si", "Si", "Si", "C", "C", "C", "C", "C", "C", "C", "Si", "Si", "Si", "Si", "Si", "Si", "Si", "C", "C", "C", "C", "C", "C", "C", "Si", "Si", "Si", "Si", "Si", "Si", "Si", "Ge", "Ge", "Ge", "Ge", "Ge", "V", "V", "V", "Ge", "V", "V", "Ge", "Ge", "Ge", "Ge", "Ge", "V", "Ge", "Ge", "Ge", "Ge", "Ge", "Ge", "V", "V", "V", "Ge", "Ge", "Ge", "Ge", "Ge", "Ge", "V", "V", "V", "Ge", "Ge", "Ge", "Ge", "Ge", "Ge", "V", "V", "V"], "cartesian_positions_angstrom": [[4.911, -4.844, -14.673], [2.847, -3.04, -14.589], [3.886, -10.221, -14.552], [0.293, -3.951, -14.541], [2.406, -5.741, -14.589], [0.767, -1.242, -14.512], [1.819, -8.416, -14.418], [-0.178, -6.468, -14.413], [4.423, -7.396, -14.325], [2.452, -4.381, -12.527], [4.243, -9.098, -12.424], [-0.27, -7.842, -12.44], [0.496, -2.599, -12.325], [2.177, -6.902, -12.333], [3.6, -11.854, -12.363], [1.632, -9.878, -12.245], [-0.026, -5.313, -11.885], [0.045, -1.787, -10.44], [3.049, -7.161, -10.43], [4.582, -4.416, -10.409], [1.521, -4.48, -10.4], [4.653, -9.765, -10.379], [-0.031, -7.084, -10.373], [1.539, -9.752, -10.254], [4.605, -6.225, -9.911], [3.098, -8.904, -9.741], [3.041, -3.564, -9.759], [0.007, -8.849, -9.744], [1.539, -6.244, -9.73], [0.013, -3.544, -9.724], [4.581, -11.551, -9.73], [4.615, -6.226, -7.948], [3.068, -3.562, -7.865], [3.086, -8.883, -7.854], [1.536, -6.227, -7.853], [-0.012, -8.878, -7.857], [0.008, -3.551, -7.85], [4.606, -11.542, -7.851], [3.085, -5.339, -7.254], [6.137, -5.334, -7.249], [4.617, -7.985, -7.245], [-0.003, -5.332, -7.228], [1.536, -8.001, -7.23], [3.069, -10.66, -7.229], [1.542, -2.664, -7.227], [3.073, -10.658, -5.339], [1.536, -7.997, -5.34], [-0.001, -5.33, -5.339], [4.615, -7.988, -5.347], [3.082, -5.335, -5.352], [1.539, -2.665, -5.338], [-0.008, -0.003, -5.35], [3.077, -3.556, -4.718], [-0.004, -8.882, -4.718], [4.612, -11.549, -4.719], [3.077, -8.881, -4.718], [1.54, -6.219, -4.72], [-0.001, -3.551, -4.718], [4.614, -6.218, -4.716], [3.077, -3.553, -2.831], [0.0, -8.882, -2.831], [4.615, -11.546, -2.831], [3.077, -8.882, -2.831], [1.538, -6.217, -2.831], [0.0, -3.553, -2.831], [4.615, -6.217, -2.831], [1.538, -4.441, -2.204], [0.0, -1.776, -2.204], [4.615, -4.441, -2.204], [1.538, -9.77, -2.204], [0.0, -7.105, -2.204], [4.615, -9.77, -2.204], [3.077, -7.105, -2.204], [1.538, -4.441, -0.317], [0.0, -1.776, -0.317], [4.615, -4.441, -0.317], [1.538, -9.77, -0.317], [0.0, -7.105, -0.317], [4.615, -9.77, -0.317], [3.077, -7.105, -0.317], [3.077, -10.658, 0.314], [1.538, -7.993, 0.314], [0.0, -5.329, 0.314], [4.615, -7.993, 0.314], [3.077, -5.329, 0.314], [1.538, -2.664, 0.314], [0.0, 0.0, 0.314], [3.077, -10.658, 2.206], [1.538, -7.993, 2.206], [0.0, -5.329, 2.206], [4.615, -7.993, 2.206], [3.077, -5.329, 2.206], [1.538, -2.664, 2.206], [0.0, 0.0, 2.206], [1.538, -4.441, 2.831], [0.0, -1.776, 2.831], [4.615, -4.441, 2.831], [1.538, -9.77, 2.831], [0.0, -7.105, 2.831], [4.615, -9.77, 2.831], [3.077, -7.105, 2.831], [1.538, -4.437, 4.716], [-0.0, -1.774, 4.718], [4.617, -4.433, 4.718], [1.536, -9.764, 4.716], [-0.002, -7.103, 4.719], [4.615, -9.766, 4.719], [3.077, -7.098, 4.72], [3.075, -3.546, 5.337], [-0.003, -8.877, 5.347], [4.618, -11.54, 5.348], [3.075, -8.877, 5.338], [1.532, -6.212, 5.345], [0.002, -3.55, 5.346], [4.618, -6.208, 5.341], [1.526, -6.206, 7.23], [0.003, -3.545, 7.233], [3.073, -3.543, 7.22], [3.075, -8.873, 7.222], [4.618, -6.2, 7.228], [-0.002, -8.873, 7.241], [4.619, -11.535, 7.246], [4.618, -7.981, 7.838], [1.54, -7.978, 7.86], [3.063, -5.321, 7.844], [3.071, -10.653, 7.842], [1.538, -2.662, 7.871], [-1.535, -7.978, 7.872], [0.001, -5.31, 7.901], [3.056, -5.318, 9.713], [4.61, -7.965, 9.717], [1.541, -7.978, 9.755], [1.543, -2.665, 9.765], [3.069, -10.644, 9.753], [-0.005, -5.296, 9.808], [-1.533, -7.976, 9.806], [3.089, -8.86, 10.312], [0.021, -8.889, 10.359], [4.586, -6.192, 10.311], [3.079, -3.576, 10.387], [4.596, -11.518, 10.419], [-0.025, -3.497, 10.501], [1.543, -6.201, 10.506], [0.114, -8.894, 12.763], [1.968, -4.042, 12.712], [4.172, -6.155, 12.679], [3.231, -8.662, 12.713], [-0.748, -5.465, 12.756], [2.856, -11.348, 12.826], [-0.244, -2.835, 13.041], [1.545, -6.652, 13.084], [4.001, -12.371, 14.781], [2.915, -5.2, 14.89], [4.472, -9.554, 14.93], [1.853, -10.385, 14.869], [4.996, -6.904, 15.024], [2.421, -7.846, 15.08], [0.935, -3.387, 15.086], [0.274, -6.055, 15.085], [-0.15, -8.692, 15.188], [3.168, -10.064, 17.161], [0.079, -1.152, 17.271], [1.672, -5.592, 17.218], [4.223, -4.681, 17.142], [-0.431, -3.817, 17.217], [1.147, -8.264, 17.286], [-0.927, -6.488, 17.25], [2.161, -2.923, 17.241], [3.699, -7.372, 17.252], [1.886, -4.257, 19.434], [3.431, -8.727, 19.408], [-1.193, -7.806, 19.439], [-0.653, -5.135, 19.43], [0.899, -9.604, 19.469], [3.969, -6.02, 19.41], [2.918, -11.363, 19.426], [-0.15, -2.494, 19.43], [1.38, -6.91, 19.434], [3.928, -12.237, 21.64], [0.886, -3.351, 21.661], [2.415, -7.815, 21.577], [1.932, -10.464, 21.729], [5.02, -6.902, 21.633], [0.345, -6.03, 21.63], [2.918, -5.155, 21.604], [4.459, -9.585, 21.636], [-0.163, -8.689, 21.618]]}}], "notes_on_the_results": {"notes": ["the search could add or remove atoms at the chemical potentials given, as if from a reservoir, and the interface energy includes what that gained; had the two crystals been their only source, with pure elements left over, the same cells would give 2.15 J/m², or less if those elements reacted in turn"]}, "run_times": ["structure search with the learned potential PET-MAD, 3 runs (187 to 244 atoms): 597 to 1,018 s each on 16 vCPUs (AMD EPYC, Intel Xeon).", "r²SCAN relaxation in our DFT code, 2 runs (187 to 207 atoms): 278 to 319 s each on 16 vCPUs (Intel Xeon).", "r²SCAN single point in our DFT code (207 atoms): 2,870 s on 16 vCPUs (Intel Xeon).", "r²SCAN single point in our DFT code (187 atoms): 312 s on 16 vCPUs (Intel Xeon)."]}